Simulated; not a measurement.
{"formula": "Fe4Pt5Al", "space_group": "P4/mmm", "property": "magnetocrystalline anisotropy and orbital moments", "method": {"name": "r²SCAN with spin–orbit coupling, in the projected form, by second variation, summed by tetrahedra", "program": "dft", "known_error": "On 20 ferromagnetic metals in our tests, given their measured structures and orders, it had the measured easy direction for 16 and the anisotropy constant within a factor of two for 10, but another order can reverse its sign. r²SCAN has no unique form for spins that can tilt. On 60 random magnets with small cells, in the DFT code but with smearing, older PAW data and coarser k-meshes, the spin–orbit part in its multicollinear form, which we trust less, differed from the projected form's by a median of 21%, and had the other sign for 6. In the projected form, second variation came within 10% of self-consistent runs for 56 of the 58 of those that had both."}, "notes": ["The anisotropy field is 2K/M, the magnetic hardness is √(K/μ₀M²), and the bound on the energy product is for a coercivity as large as that field.", "With so heavy an element, second variation can be a third off a self-consistent result.", "The anisotropy is for 0 K, and includes the dipolar energy. We haven't tested the orbital moments against measurements.", "An element's sites are numbered as they come in the structure.", "The remaining notes are on the crystal's structure and ground state.", "r²SCAN puts the magnetic metals Cr, Fe and Co too low in energy beside many of their compounds, so one that has been made can seem unstable, most of all where that element is among its competing phases.", "r²SCAN can give a metal moments that are too large, or that the real one lacks, and can choose the wrong order."], "caution": "The crystal's structure or ground state is in some doubt; see the notes after the results.", "structure": {"cell": {"a": 2.764, "c": 18.318}, "sites": [["Fe", "2g", 0, 0, 0.1004], ["Fe", "2g", 0, 0, 0.3007], ["Pt", "1c", 0.5, 0.5, 0], ["Pt", "2h", 0.5, 0.5, 0.201], ["Pt", "2h", 0.5, 0.5, 0.4056], ["Al", "1b", 0, 0, 0.5]], "relaxed_in": "r²SCAN", "starting_structure": "a calculated one from the Alexandria database"}, "values": {"anisotropy_constant_MJ_per_m3": 3.21, "anisotropy_energy_meV_per_magnetic_atom": 0.7, "easy_axis": "c", "direction_is_clear_of_the_k_point_error": true, "anisotropy_field_T": 6.7, "magnetic_hardness_parameter": 1.67, "bound_on_the_energy_product_kJ_per_m3": 287, "spin_magnetisation_T": 1.2, "orbital_moments_μB": {"spins along c": {"Fe1": 0.068, "Fe2": 0.075, "Pt1": 0.082, "Pt2": 0.083, "Pt3": 0.035}, "spins along a": {"Fe1": 0.074, "Fe2": 0.062, "Pt1": 0.087, "Pt2": 0.089, "Pt3": 0.027}}}, "ground_state": {"method": "r²SCAN", "program": "dft", "energy_above_hull_meV_per_atom": 11, "magnetic_order": "ferromagnetic", "kind_of_order_is_decided_in_this_method": false}, "notes_on_the_results": {"notes": ["Spin–orbit coupling is added to the collinear state by second variation. In r²SCAN the spin moments within atomic spheres are Fe1 3.32, Fe2 3.31, Pt1 0.43, Pt2 0.43, Pt3 0.18 μB. The magnetic atoms are taken to be those of Fe1 and Fe2.", "The easy axis is c. Spins at right angles to it, along a, cost 0.70 meV per magnetic atom more, so K = 3.21 MJ/m³, to within about 0.07 from the k-points and how they are summed.", "In meV per magnetic atom, the energy along a less that along c is made of +0.79 from spin–orbit coupling in second variation with smearing, −0.02 from removing the smearing and −0.07 from the dipolar fields between the atoms (without a sample's shape). Half the change in each element's spin–orbit energy is Fe −0.20, Pt +0.88, Al +0.00. That splits what two elements cause together equally between them, and would add up to the first part if second order were exact.", "Orbital moments are means over a site's atoms, projected on orthogonalised (Löwdin) atomic orbitals, in second variation, and positive where parallel to the atom's spin.", "The dipolar part is summed over the spin density of the run without spin–orbit coupling. It leaves out each atom's field on itself, taking an atom to be all the points that lie nearest to it. With touching spheres as the atoms, it would be −0.06 meV per magnetic atom, in place of −0.07.", "In its projected form, r²SCAN sees the spin density only along the direction that is being tested, so a tilt of the spins away from that direction has no exchange field.", "The finest k-mesh has 2,592 points. The directions' energies are summed on it by tetrahedra, which have no smearing but converge more slowly with the k-mesh. The density, the spin and orbital moments and the elements' shares have a Gaussian smearing of 0.1 eV. The PAW data and the cutoff, of 627 eV, are the defaults of the DFT code.", "The remaining notes are on the crystal's structure and ground state.", "The magnetic order is undecided, since the lowest states are too close to rank with confidence."]}, "run_times": {"this_property": ["r²SCAN single point (10 atoms, 324 k-points, spin-polarised): 58 s on 4 vCPUs (Intel Xeon).", "NumPy and SciPy, dipolar sum over the spin density: 10 s on 4 vCPUs (Intel Xeon).", "r²SCAN single point with force-theorem magnetic anisotropy, continued from the converged state, 2 runs (10 atoms, 324 k-points, spin-polarised): 4.0 min and 10 min (2,592-point k-mesh for the non-self-consistent bands) on 4 vCPUs (Intel Xeon).", "Together these used 62 vCPU-minutes."]}}